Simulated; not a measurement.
{"formula": "CsK3S2", "space_group": "P-4m2", "property": "orbital make-up of the electronic states", "method": {"name": "r²SCAN+rVV10, with Löwdin's projections of the states", "program": "our DFT code", "known_error": "In our tests on 61 crystals, our DFT code and VASP agreed within 0.05 eV on a centre and 1 point on a share nine times in ten, but another choice of orbitals often changes a share by 10 to 60% of itself, and typically moves a centre by 0.1 eV, or by 0.3 for an early metal's d and 0.7 for a metal's p."}, "notes": ["Our DFT code projects the states on free atoms' orbitals, made orthogonal by Löwdin's method, and our own script averages over energy, so counts and shares are approximate.", "A shell's centre is the mean energy of the middle 80% of its filled states, over all its element's atoms, and its marks are the means around their 10% and 90% points. Its count includes its share of the bonds, so a formally empty shell has one too.", "Energies are from the valence-band top, and states are counted down to −17 eV. A shell may have gaps between its marks, so its centre is a mean and needn't be a level. Weight in a distant band can pull a mark far out, and the centre too.", "The shares of the highest filled and the lowest empty state are means over any states that are degenerate with them. Those within 0.3 eV can differ, since a flatter band nearby can outweigh that state.", "The empty d shell of Cs isn't projected on, so the other atoms' shares take in part of that weight.", "These states are calculated without spin–orbit coupling, which would split Cs 5p.", "The remaining notes are on the crystal's structure and ground state.", "The gap in r²SCAN+rVV10 is typically 20 to 30% too narrow, by our tests."], "caution": "Some of these results are doubtful; see the notes after them.", "values": {"filled_shells": {"Cs 5p": {"electrons_per_atom": 5.9, "centre_eV": -8.04, "lower_mark_eV": -8.3, "upper_mark_eV": -7.9}, "K 3p": {"electrons_per_atom": 6.0, "centre_eV": -13.52, "lower_mark_eV": -14.0, "upper_mark_eV": -13.2}, "S 3p": {"electrons_per_atom": 5.4, "centre_eV": -0.48, "lower_mark_eV": -0.8, "upper_mark_eV": -0.2}}, "shares_within_0.3_eV_of_the_valence_band_top_percent": {"S 3p": 94, "the rest": 6}, "shares_within_0.3_eV_of_the_conduction_band_bottom_percent": {"S 3p": 4, "the rest": 96}, "shares_of_the_highest_filled_state_percent": {"S 3p": 94, "the rest": 6}, "shares_of_the_lowest_empty_state_percent": {"the rest": 100}}, "structure": {"cell": {"a": 5.352, "c": 7.567}, "sites": [["Cs", "1a", 0, 0, 0], ["K", "1b", 0.5, 0.5, 0], ["K", "1c", 0.5, 0.5, 0.5], ["K", "1d", 0, 0, 0.5], ["S", "2g", 0, 0.5, 0.2667]], "relaxed_in": "r²SCAN+rVV10", "starting_structure": "a calculated one from the Open Quantum Materials Database"}, "ground_state": {"method": "r²SCAN+rVV10", "program": "our DFT code", "energy_above_hull_meV_per_atom": 49, "magnetic_order": "none"}, "notes_on_the_results": {"notes": ["The highest energy at which Cs 5p holds most of the states is −7.80 eV, and the next band begins 6.70 eV above that. The highest energy at which K 3p holds most of the states is −13.10 eV, and the next band begins 2.65 eV above that.", "The rest of the states lies in shells that aren't named, such as most elements' outer s, or in no orbital, as between the atoms. At the conduction-band bottom it is so large that the named shells are a poor description. Most metals' empty p shells aren't projected on, so their neighbours' counts and shares take in part of that weight.", "The remaining notes are on the crystal's structure and ground state.", "Another structure of this formula, one from Alexandria in space group Pmc2_1, lies 34 meV per atom below the crystal."]}, "run_times": {"this_property": ["Our DFT code, r²SCAN+rVV10 single point with density of states (6 atoms, 100 k-points, 968-point k-mesh for the density of states): 10 s on 16 vCPUs (Intel Xeon)."]}}